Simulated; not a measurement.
{"formula": "SmHoCl3", "space_group": "C2/m", "property": "effective masses", "method": {"name": "r²SCAN+rVV10 without spin–orbit coupling or phonons, as the bare bands' conductivity masses, averaged over each edge's carriers at 300 K", "program": "Our DFT code and BoltzTraP2 26.3.1", "known_error": "We have no test with 4f electrons in the core, and in our tests against HSE06 with spin–orbit coupling, r²SCAN's mean masses were 8% off for the electrons of 12 semiconductors and 13% off for the holes of nine, which were mostly too light."}, "notes": ["A carrier's mass is the harmonic mean over directions.", "The distance to the next band is the least at one k-point, among the states within 0.1 eV of the edge.", "Real 4f levels, which are left out, can lie within the gap, and then take the place of a band edge.", "Values are capped at 50 mₑ. A heavier mass is only rough, and the interpolation's noise can make it far too light.", "Coordinates of k are in the reciprocal axes of the conventional cell.", "The remaining notes are on the crystal's structure and ground state.", "Sm and Ho are calculated as trivalent, with their 4f electrons held in the core, so those moments and levels are left out. Their PAW files are pslibrary's, regenerated with an added f projector that was set by agreement with VASP.", "Sm's empty 4f level may really lie below the conduction band, and narrow the gap. Sm is really divalent in salts such as its diiodide, but is held trivalent here. This crystal's salt-forming anions can't take three electrons from each Sm, so it may really hold Sm²⁺, with another gap, volume and energy, or lie above a mixture that does."], "caution": "The crystal's structure or ground state is in some doubt; see the notes after the results.", "values": {"electron_mass_mₑ": 1.6, "electron_masses_by_direction_mₑ": {"along b": 0.94, "at 5° from c": 1.5, "at 5° from the normal to the bc plane": 11}, "electron_density_of_states_mass_mₑ": 4.0, "effective_density_of_conduction_states_at_300_K_per_cm3": 2e+20, "conduction_bottom_at": "near k = (0.78, 0.42, 0.02)", "distance_to_the_next_conduction_band_eV": 0.05, "hole_mass_mₑ": 2.2, "hole_masses_by_direction_mₑ": {"along b": 1.4, "along a": 1.7, "normal to the ab plane": "over 50"}, "hole_density_of_states_mass_mₑ": 5.3, "effective_density_of_valence_states_at_300_K_per_cm3": 3.1e+20, "valence_top_at": "near k = (0.02, 0.29, −0.11)", "distance_to_the_next_valence_band_eV": 0.16}, "structure": {"cell": {"a": 15.018, "b": 3.832, "c": 10.183, "beta": 117.53}, "sites": [["Sm", "4i", 0.1384, 0, 0.2931], ["Ho", "4i", 0.4105, 0, 0.0509], ["Cl", "4i", 0.0541, 0, 0.7409], ["Cl", "4i", 0.229, 0, 0.1132], ["Cl", "4i", 0.346, 0, 0.487]], "relaxed_in": "r²SCAN+rVV10", "starting_structure": "a calculated one from the Alexandria database"}, "ground_state": {"method": "r²SCAN+rVV10", "program": "our DFT code", "energy_above_hull_meV_per_atom": 1, "magnetic_order_without_4f_moments": "none"}, "notes_on_the_results": {"notes": ["Holes, whose edge lies at a point near k = (0.02, 0.29, −0.11): 1.38 mₑ along b, 1.67 along a and 58 normal to the ab plane, with a harmonic mean of 2.24. Their density-of-states mass, with all bands and valleys, is 5.33 mₑ. At the edge's own wavevector, the next band lies 0.37 eV lower. Among the states within 0.1 eV of the edge, that vertical distance falls to about 0.16 eV.", "The remaining notes are on the crystal's structure and ground state.", "The crystal's strongest bonds, judged by their lengths, formed layers before its relaxation, and now form a three-dimensional network."]}, "run_times": {"this_property": ["Our DFT code, r²SCAN+rVV10 single point with band energies, 5 runs (10 atoms, 96 k-points): from 9 s (bands at 267 k-points) to 25 s (bands at 302 k-points) on 16 vCPUs, summing to 77 s.", "Our DFT code, r²SCAN+rVV10 single point with band energies (10 atoms, 96 k-points, bands at 2 k-points): 16 s on 4 vCPUs (Intel Xeon).", "BoltzTraP2, band interpolation and Boltzmann transport (10 atoms, 4 bands, 593 irreducible k-points): 7 s on 4 vCPUs (Intel Xeon).", "Together these used 22 vCPU-minutes."]}}